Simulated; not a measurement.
{"formula": "Ga2PoSe4", "space_group": "I4/m", "property": "refractive index and optical absorption", "method": {"name": "r²SCAN+rVV10 by independent particles, moved to HSE06's gap, without excitons, local fields, phonons or spin–orbit coupling", "program": "dft", "known_error": "In our tests on 54 crystals with direct gaps over 1.2 eV, it missed the refractive index measured below the gap by 3% on average, while Abbe numbers were about a quarter too high, and absorption near the edge was often only half the measured."}, "notes": ["If p, d or f levels of Po form a band edge, spin–orbit coupling mixes them, which can brighten a weak or forbidden transition, though not one that parity forbids, and can shrink the spread between polarisations.", "The onsets share the error of HSE06's gap. In our tests on 150 semiconductors to which it gave 1 to 4 eV, HSE06 missed the measured gap by 0.3 eV on average, and was up to about 1 eV too narrow in ionic ones.", "Coordinates of k are in the reciprocal axes of the conventional cell.", "The remaining notes are on the crystal's structure and ground state.", "Nearly all the compounds of Po from which the hull is built are copies of like elements' compounds, so a missing competing phase is likelier than usual."], "caution": "Some of these results are doubtful; see the notes after them.", "structure": {"cell": {"a": 7.609, "c": 6.396}, "sites": [["Ga", "4d", 0, 0.5, 0.25], ["Po", "2a", 0, 0, 0], ["Se", "8h", 0.1765, 0.3368, 0]], "relaxed_in": "r²SCAN+rVV10", "starting_structure": "a guess, made by putting other elements into another crystal's structure, with its cell estimated from like compounds, by learned potentials and a fit to DFT's volumes"}, "values": {"refractive_index_at_long_wavelengths": 2.94, "electronic_permittivity": 8.62, "refractive_index_at_589_nm": 3.3, "refractive_index_at_589_nm_by_polarisation": {"across c": 3.52, "along c": 2.82}, "birefringence_at_long_wavelengths": 0.458, "birefringence_at_589_nm": 0.705, "abbe_number": null, "onset_of_direct_absorption_at_1_per_μm_eV": 2.59, "onset_above_band_gap_eV": 0.49, "onset_of_direct_absorption_at_10_per_μm_eV": 2.83, "direct_absorption_at_589_nm_per_μm": 0, "efficiency_of_an_ideal_solar_cell_0.5_μm_thick_by_direct_absorption_percent": 8.7}, "ground_state": {"method": "r²SCAN+rVV10", "program": "dft", "energy_above_hull_meV_per_atom": 0, "magnetic_order": "none"}, "notes_on_the_results": {"notes": ["Every transition is moved up by 0.55 eV, which makes the least direct gap 2.48 eV, as in HSE06. The band gap in HSE06 is 2.10 eV, and without phonons nothing is absorbed between the two.", "The transition across r²SCAN+rVV10's least direct gap, at a point near k = (0, 0, 0.53), is forbidden or nearly so: its Kane energy 2|p|²/m is under 0.01 eV. The first transition at that point whose mean Kane energy is 1 eV or more lies 1.36 eV higher.", "Some polarisation reaches 1 per μm at 2.58 eV, and at 2.76 eV all of them do, a spread of 0.18 eV. By axis, it is first reached at 2.58 eV across c and 2.76 eV along c.", "Up to 9 eV, the mean ε₂, smoothed by 0.1 eV, has peaks of 18 at 3.8 eV and 7.8 at 7.7 eV.", "The mean index rises by 0.4682 from 656 to 486 nm, for an Abbe number of 4.9, which doesn't count, since the crystal absorbs at or near those wavelengths.", "Sunlight (AM1.5G) offers 12.5 mA/cm² above the band gap of 2.10 eV, of which a film 500 nm thick on a mirror, with no reflection at its front, absorbs 5.3 by direct transitions. With only the radiative loss of a perfect absorber with that gap, a film's efficiency would be 8.7%. With so indirect a gap a real film also absorbs with a phonon's help, as silicon does, and could be far more efficient.", "Spin–orbit coupling, which is left out, widens the least direct gap by 0.14 eV, and may move the onsets by as much.", "The remaining notes are on the crystal's structure and ground state.", "Spin–orbit coupling narrows the gap in r²SCAN+rVV10 little, if at all. In our tests on such compounds of Pb, Bi or Po, that gap was typically 20 to 30% narrower than HSE06's, which may itself be too wide."]}, "run_times": {"this_property": ["HSE06 single point with band energies (7 atoms, 45 k-points, bands at 11 k-points): 38 s on 16 vCPUs (Intel Xeon).", "r²SCAN+rVV10 single point with independent-particle optics, 2 runs (7 atoms, 96 k-points): 25 s (1 k-point for the optics, 14 empty bands) and 4.7 min (34 empty bands, k·p interpolation between the k-points) on 4 vCPUs (Intel Xeon).", "Together these used 31 vCPU-minutes."]}}